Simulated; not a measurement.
{"formula": "SrLaMn2O6", "space_group": "Imm2", "property": "electric field gradients and quadrupole couplings", "method": {"name": "r²SCAN+U (U = 1.7 eV on Mn)", "program": "dft", "known_error": "In our tests on 74 crystals, none a known magnet or with a U, 83 quadrupole couplings lay typically 10% from the measured ones, but small ones can be far off, and in four salts with nearly degenerate d orbitals Fe's Mössbauer splittings were mostly 1.6 to 3 times too large."}, "notes": ["The gradients are those of the magnetic state, whose order, uneven filling of the orbitals or slight distortion can give a site a gradient or an asymmetry that the structure's symmetry forbids.", "The remaining notes are on the crystal's structure and ground state.", "r²SCAN+U can choose the wrong magnetic order, or give one to a crystal that really has none."], "caution": "Some of these results are doubtful; see the notes after them.", "values": {"sites": null}, "structure": {"cell": {"a": 5.458, "b": 7.675, "c": 5.502}, "sites": [["Sr", "2a", 0, 0, 0], ["La", "2b", 0, 0.5, 0.0033], ["Mn", "4d", 0, 0.2499, 0.5004], ["O", "2a", 0, 0, 0.4585], ["O", "2b", 0, 0.5, 0.554], ["O", "8e", 0.2462, 0.2746, 0.2463]], "relaxed_in": "r²SCAN+U (U = 1.7 eV on Mn)", "starting_structure": "a guess, made by putting other elements into another crystal's structure, and relaxing or resizing it with learned potentials"}, "ground_state": {"method": "r²SCAN+U", "program": "dft", "energy_above_hull_meV_per_atom": 0, "magnetic_order": "ferromagnetic"}, "notes_on_the_results": {"notes": ["The gradients are for atoms at rest. Vzz is the tensor's principal value of largest size, in 10²¹ V/m², and η its asymmetry. C_Q is the size of eQVzz/h, for ⁵⁵Mn, which has spin 5/2 and Q = +330 mb (Stone, IAEA, INDC(NDS)-0833, 2021). A site's number counts its element's sites in the structure's order. None is given as a value, since a gradient at Mn didn't settle.", "The gradient at Mn didn't settle, since its Vzz of about −0.17 changes by 0.20 on a coarser mesh of k-points.", "Vzz at other sites: Sr −2.13, La −4.19, O1 +9.63, O2 +9.21, O3 +9.59.", "At another element's site that isn't called unsure, a coarser mesh of k-points may change the gradient by up to a quarter, or by 0.04 × 10²¹ V/m² where it is small.", "The remaining notes are on the crystal's structure and ground state.", "The crystal's relaxation began in space group Pmn2_1 with 20 atoms in the primitive cell, and ended within 0.03 Å of the higher symmetry of space group Imm2.", "The electrons with a U may settle in several states, and this is the lowest that a search found in this cell.", "The crystal comes out as a metal with its U, which suits insulators: a U favours moments, and an order of charges or orbitals that would open a gap can be missed."]}, "run_times": {"this_property": ["r²SCAN+U single point with electric field gradients, 2 runs (20 atoms, spin-polarised): 1.8 min (810 k-points) and 2.8 min (392 k-points) on 16 vCPUs."]}}